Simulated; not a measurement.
{"formula": "Ba(IO3)F", "space_group": "P2_1/c", "property": "Bader charges", "method": {"name": "r²SCAN+rVV10, with Bader's analysis of the density", "program": "our DFT code", "known_error": "In our tests on over 100 crystals, our DFT code's and VASP's mean charges of an element differed by 0.01 e in the median, and by about 0.3 e at most, in perchlorates, where our DFT code's match a calculation with all the electrons."}, "notes": ["A Bader charge is not an oxidation state: in a salt it's usually smaller, and in an alloy it also counts how the atoms share the space.", "Our own script averages the atoms' charges, and gives any maximum of the density on a bond between two like atoms of a non-metal or metalloid to those atoms.", "The values leave out spin–orbit coupling.", "The remaining notes are on the crystal's structure and ground state.", "The gap in r²SCAN+rVV10 is typically 20 to 30% too narrow, by our tests."], "structure": {"cell": {"a": 10.502, "b": 6.323, "c": 5.939, "beta": 90.94}, "sites": [["Ba", "4e", 0.1406, 0.0121, 0.2522], ["I", "4e", 0.3773, 0.5199, 0.216], ["O", "4e", 0.2143, 0.0554, 0.7739], ["O", "4e", 0.3355, 0.7307, 0.5804], ["O", "4e", 0.393, 0.1405, 0.4616], ["F", "4e", 0.0092, 0.7509, 0.4979]], "relaxed_in": "r²SCAN+rVV10", "starting_structure": "a calculated one from the Open Quantum Materials Database"}, "values": {"mean_charges_e": {"Ba": 1.7, "I": 2.68, "O": -1.18, "F": -0.84}, "mean_basin_volumes_Å3": {"Ba": 23.1, "I": 16.3, "O": 15.0, "F": 14.2}}, "ground_state": {"method": "r²SCAN+rVV10", "program": "our DFT code", "energy_above_hull_meV_per_atom": 0, "magnetic_order": "none"}, "run_times": {"this_property": ["Our DFT code, r²SCAN+rVV10 single point with Bader charges (24 atoms, 100 k-points): 30 s on 16 vCPUs (Intel Xeon)."]}}